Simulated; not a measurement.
{"formula": "MgCuAs", "space_group": "P4/nmm", "property": "elastic stiffness", "method": {"name": "r²SCAN, from the stresses under strains of about 1% with the atoms relaxed, at 0 K", "program": "dft", "known_error": "In our tests of r²SCAN on semiconductors and insulators without moments, the bulk modulus was typically 6% from the measured one (167 crystals), and the shear modulus 4%, mostly too high (57)."}, "notes": ["The constants are the independent ones, in Voigt's notation, with x along a and y in the plane of a and b.", "The first three moduli are a polycrystal's, as Hill's means of Reuss's and Voigt's bounds, and they give the sound speeds and the Debye temperature. The hydrostatic bulk modulus is a single crystal's, in the limit of zero pressure. The minimum conductivity is Cahill's estimate of what vibrations alone would carry in the same solid fully disordered, at high temperature, and isn't the crystal's.", "An elastically stable crystal can still have unstable vibrations.", "The remaining notes are on the crystal's structure and ground state.", "A real form can lie above another if it is made at high pressure or temperature. DFT can also misrank two forms, as r²SCAN puts rutile above anatase, and hcp Co above bcc."], "caution": "Some of these results are doubtful; see the notes after them.", "values": {"bulk_modulus_GPa": 86.8, "shear_modulus_GPa": 38.9, "young_modulus_GPa": 101, "poisson_ratio": 0.31, "elastically_stable": true, "elastic_constants_GPa": {"C11": 164, "C12": 20.9, "C13": 67.8, "C33": 142, "C44": 52.6, "C66": 14.4}, "density_g_per_cm3": 5.5, "hydrostatic_bulk_modulus_GPa": 86.5, "bulk_modulus_bounds_GPa": [86.5, 87.1], "shear_modulus_bounds_GPa": [32.9, 44.9], "universal_anisotropy_index": 1.8, "bulk_over_shear_modulus": 2.23, "young_moduli_along_x_y_z_GPa": [131, 131, 92.8], "linear_compressibilities_along_x_y_z_per_TPa": [4.34, 4.34, 2.89], "longitudinal_sound_speed_km_per_s": 5.02, "transverse_sound_speed_km_per_s": 2.66, "mean_sound_speed_km_per_s": 2.97, "debye_temperature_K": 348, "minimum_lattice_thermal_conductivity_W_per_m_K": 0.89}, "structure": {"origin_choice": 2, "cell": {"a": 3.961, "c": 6.266}, "sites": [["Mg", "2c", 0.25, 0.25, 0.3209], ["Cu", "2a", 0.75, 0.25, 0], ["As", "2c", 0.25, 0.25, 0.7466]], "relaxed_in": "r²SCAN", "starting_structure": "a calculated one from the Materials Project"}, "ground_state": {"method": "r²SCAN", "program": "dft", "energy_above_hull_meV_per_atom": 22, "magnetic_order": "none"}, "notes_on_the_results": {"notes": ["The crystal is so anisotropic that its polycrystal's shear modulus, and what follows from that, is only a rough guide.", "The remaining notes are on the crystal's structure and ground state.", "Another structure of this formula, in space group Pnma, lies 7 meV per atom below the crystal.", "In r²SCAN, a gap as narrow as this crystal's is often half the real one, or less."]}, "run_times": {"this_property": ["r²SCAN relaxation in a fixed cell for the elastic constants (6 atoms, 3,179 k-points, 3 steps): 56 s on 16 vCPUs (AMD EPYC 9R45).", "r²SCAN relaxation in a fixed cell for the elastic constants (6 atoms, 3,179 k-points, 4 steps): 41 s on one H100 GPU.", "r²SCAN relaxation in a fixed cell for the elastic constants, 2 runs (6 atoms, 3,179 k-points, 3 steps): 2.0 to 3.7 min each on 4 vCPUs (Intel Xeon).", "Together these used 38 vCPU-minutes and 41 s of an H100."]}}